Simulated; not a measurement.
{"formula": "La2RuCu2", "space_group": "C2/m", "property": "Bader charges", "method": {"name": "r²SCAN, with Bader's analysis of the density", "program": "our DFT code", "known_error": "In our tests on over 100 crystals, our DFT code's and VASP's mean charges of an element differed by 0.01 e in the median, and by about 0.3 e at most, in perchlorates, where our DFT code's match a calculation with all the electrons."}, "notes": ["Sites are numbered by element in the order of the structure's list, and are given only where an element's atoms differ by 0.05 e or more.", "A Bader charge is not an oxidation state: in a salt it's usually smaller, and in an alloy it also counts how the atoms share the space.", "Our own script averages the atoms' charges, and gives any maximum of the density on a bond between two like atoms of a non-metal or metalloid to those atoms.", "Electrons between the atoms, as in an electride, count as an atom's unless the density has a maximum there."], "structure": {"cell": {"a": 10.881, "b": 4.046, "c": 11.648, "beta": 117.65}, "sites": [["La", "4i", 0.0711, 0, 0.3659], ["La", "4i", 0.2131, 0, 0.1249], ["Ru", "4i", 0.2772, 0, 0.7034], ["Cu", "4i", 0.3799, 0, 0.4142], ["Cu", "4i", 0.4885, 0, 0.1026]], "relaxed_in": "r²SCAN", "starting_structure": "a calculated one from the Alexandria database"}, "values": {"mean_charges_e": {"La": 1.3, "Ru": -1.2, "Cu": -0.7}, "charges_of_unlike_sites_e": {"La1": 1.41, "La2": 1.19, "Cu1": -0.57, "Cu2": -0.83}, "mean_basin_volumes_Å3": {"La": 23.8, "Ru": 24.2, "Cu": 20.8}}, "ground_state": {"method": "r²SCAN", "program": "our DFT code", "energy_above_hull_meV_per_atom": 65, "magnetic_order": "none"}, "run_times": {"this_property": ["Our DFT code, r²SCAN single point with Bader charges (10 atoms, 450 k-points): 40 s on 16 vCPUs (Intel Xeon)."]}}